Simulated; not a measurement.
{"formula": "La2CuAu", "space_group": "Amm2", "property": "electric field gradients and quadrupole couplings", "method": {"name": "r²SCAN", "program": "dft", "known_error": "These runs use's own PAW data, which differ from the ground state's."}, "notes": ["The gradients are for atoms at rest. Vzz is the tensor's principal value of largest size. A coupling is the size of eQVzz/h, for the isotope's tabulated quadrupole moment Q (Stone, IAEA, INDC(NDS)-0833, 2021). A site's number counts its element's sites in the structure's order.", "Spin–orbit coupling is left out, which can move the gradients at and beside Au. In our tests it moved some heavy elements' by next to nothing, and Bi's in Bi₂Se₃ by over half."], "caution": "Some of these results are doubtful; see the notes after them.", "values": {"sites": {"La1": {"Vzz_1e21_V_per_m2": -6.34, "asymmetry": 0.85, "isotope": "139La", "quadrupole_coupling_size_MHz": 31.6, "highest_NQR_line_MHz": 6.24}, "La2": {"Vzz_1e21_V_per_m2": 3.64, "asymmetry": 0.72, "isotope": "139La", "quadrupole_coupling_size_MHz": 18.1, "highest_NQR_line_MHz": 3.67}, "Cu": {"Vzz_1e21_V_per_m2": 3.49, "asymmetry": 0.03, "isotope": "63Cu", "quadrupole_coupling_size_MHz": 18.6, "highest_NQR_line_MHz": 9.29}, "Au": {"Vzz_1e21_V_per_m2": 24.7, "asymmetry": 0.0, "Vzz_axis": "along b", "isotope": "197Au", "quadrupole_coupling_size_MHz": 327, "highest_NQR_line_MHz": 164}}}, "structure": {"cell": {"a": 4.703, "b": 3.971, "c": 11.388}, "sites": [["La", "2a", 0, 0, 0], ["La", "2b", 0.5, 0, 0.2714], ["Cu", "2a", 0, 0, 0.7121], ["Au", "2b", 0.5, 0, 0.5591]], "relaxed_in": "r²SCAN", "starting_structure": "a calculated one from the Alexandria database"}, "ground_state": {"method": "r²SCAN", "program": "dft", "energy_above_hull_meV_per_atom": 19, "magnetic_order": "none"}, "notes_on_the_results": {"notes": ["By Löwdin's projections in the DFT code, Au's d orbitals hold 9.54 electrons, and dxy + dx²−y² − (dxz + dyz)/2 − dz² is −0.01, with z along the axis of Vzz. These counts move charge from anions to cations, so they compare only between sites with like neighbours, and to about 0.03 electron. A positive imbalance makes Vzz more positive, but uneven p orbitals, which aren't counted, often outweigh it.", "The gradient at Au is less sure than the known error says. Those of linear gold(I) were 11 to 38% too small, and those of square-planar gold(III) up to 1.9 mm/s off, most of all where the measured one is near zero.", "At La1, La2 and Cu, a coarser mesh of k-points may change the gradient by up to a quarter, or by 0.04 × 10²¹ V/m² where it is small.", "Where the asymmetry is near 1, Vzz's sign and axis say little.", "The remaining notes are on the crystal's structure and ground state.", "The crystal's relaxation began in space group Pm with 4 atoms in the primitive cell, and ended within 0.03 Å of the higher symmetry of space group Amm2.", "Another structure of this formula, one from OQMD in space group Pmn2_1, lies 7 meV per atom below the crystal."]}, "run_times": {"this_property": ["r²SCAN single point with electric field gradients (4 atoms, 9,520 k-points): 6.8 min on 16 vCPUs (Intel Xeon).", "r²SCAN single point with electric field gradients on a coarser k-mesh as a check (4 atoms, 3,600 k-points): 57 s on 4 vCPUs (Intel Xeon).", "r²SCAN single point (4 atoms, 1,920 k-points): 31 s on 16 vCPUs (Intel Xeon).", "Together these used 2.0 vCPU-hours."]}}